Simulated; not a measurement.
{"formula": "Ho2Pt9Ge3", "space_group": "C2/c", "property": "orbital make-up of the electronic states", "method": {"name": "r²SCAN, with Löwdin's projections of the states", "program": "our DFT code", "known_error": "In our tests on 61 crystals, our DFT code and VASP agreed within 0.05 eV on a centre and 1 point on a share nine times in ten, but another choice of orbitals often changes a share by 10 to 60% of itself, and typically moves a centre by 0.1 eV, or by 0.3 for an early metal's d and 0.7 for a metal's p."}, "notes": ["Our DFT code projects the states on free atoms' orbitals, made orthogonal by Löwdin's method, and our own script averages over energy, so counts and shares are approximate.", "A shell's centre is the mean energy of the middle 80% of its filled states, over all its element's atoms, and its marks are the means around their 10% and 90% points. Its count includes its share of the bonds, so a formally empty shell has one too.", "Energies are from the Fermi level, and states are counted down to −12 eV, or −17 for Ho 5d, Ge 4s and Ge 4p. A shell may have gaps between its marks, so its centre is a mean and needn't be a level. Weight in a distant band can pull a mark far out, and the centre too.", "Densities of states are of both spins, and are converged to about 5%, except beside narrow peaks and in dips. Those at the Fermi level are averaged over about 0.1 eV, so beside a steep edge they take in its tail.", "The rest of the states lies in shells that aren't named, such as most elements' outer s, or in no orbital, as between the atoms. Most metals' empty p shells aren't projected on, so their neighbours' counts and shares take in part of that weight.", "The d shell of Ho is wide enough to take in part of the neighbours' states, so its weight in the filled states and at the Fermi level can be too high.", "These states are calculated without spin–orbit coupling, which would split Pt 5d.", "The remaining notes are on the crystal's structure and ground state.", "Ho is calculated as trivalent, with its 4f electrons held in the core, so their moment and levels are left out. Its PAW file is pslibrary's, regenerated with an added f projector that was set by agreement with VASP.", "The ground state's values with spin–orbit coupling are our DFT code's without it, plus the changes that VASP finds in r²SCAN, since our DFT code can't add it with our PAW files that hold 4f electrons in the core."], "structure": {"cell": {"a": 13.39, "b": 7.766, "c": 10.039, "beta": 116.69}, "sites": [["Ho", "8f", 0.1685, 0.085, 0.2514], ["Pt", "4e", 0, 0.3652, 0.25], ["Pt", "8f", 0.0597, 0.0831, 0.925], ["Pt", "8f", 0.106, 0.3066, 0.7426], ["Pt", "8f", 0.115, 0.4109, 0.0807], ["Pt", "8f", 0.2229, 0.4183, 0.4208], ["Ge", "4c", 0.25, 0.25, 0], ["Ge", "8f", 0.0899, 0.229, 0.4974]], "relaxed_in": "r²SCAN", "starting_structure": "a calculated one from the Materials Project"}, "values": {"filled_shells": {"Ho 5d": {"electrons_per_atom": 2.1, "centre_eV": -3.66, "lower_mark_eV": -7.8, "upper_mark_eV": -0.9}, "Pt 5d": {"electrons_per_atom": 9.0, "centre_eV": -3.69, "lower_mark_eV": -6.0, "upper_mark_eV": -1.6}, "Ge 4s": {"electrons_per_atom": 1.4, "centre_eV": -10.06, "lower_mark_eV": -11.5, "upper_mark_eV": -2.9}, "Ge 4p": {"electrons_per_atom": 2.8, "centre_eV": -5.04, "lower_mark_eV": -7.4, "upper_mark_eV": -1.2}}, "states_at_the_fermi_level_per_eV_per_atom": 0.32, "mean_states_per_eV_per_atom_in_ranges_from_the_fermi_level": {"−1.5 to 0 eV": 0.45, "−0.3 to 0 eV": 0.34, "0 to 0.3 eV": 0.44, "0 to 1.5 eV": 0.4}, "shares_at_the_fermi_level_percent": {"Pt 5d": 53, "Ge 4p": 17, "Ho 5d": 11, "Ge 4s": 4, "the rest": 15}, "states_at_the_fermi_level_per_eV_per_atom_of_its_element": {"Ho 5d": 0.24, "Pt 5d": 0.27, "Ge 4s": 0.059, "Ge 4p": 0.26}}, "ground_state": {"method": "r²SCAN", "program": "our DFT code", "energy_above_hull_meV_per_atom": 22, "magnetic_order_without_4f_moments": "none"}, "notes_on_the_results": {"notes": ["Within 1.5 eV of the Fermi level the density of states, per eV and atom and averaged over about 0.1 eV, is highest (0.88) at the lower end of that range. Within 1.5 eV of the Fermi level it is lowest (0.26) at +0.60 eV."]}, "run_times": {"this_property": ["Our DFT code, r²SCAN single point with density of states (28 atoms, 6×6×6 k-mesh, 11×11×11 k-mesh for the density of states): 8.5 min on 16 vCPUs (Intel Xeon)."]}}